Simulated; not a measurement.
{"formula": "P4O7", "space_group": "P2_1/c", "property": "orbital make-up of the electronic states", "method": {"name": "r²SCAN+rVV10, with Löwdin's projections of the states", "program": "our DFT code", "known_error": "In our tests on 61 crystals, our DFT code and VASP agreed within 0.05 eV on a centre and 1 point on a share nine times in ten, but another choice of orbitals often changes a share by 10 to 60% of itself, and typically moves a centre by 0.1 eV, or by 0.3 for an early metal's d and 0.7 for a metal's p."}, "notes": ["Our DFT code projects the states on free atoms' orbitals, made orthogonal by Löwdin's method, and our own script averages over energy, so counts and shares are approximate.", "A shell's centre is the mean energy of the middle 80% of its filled states, over all its element's atoms, and its marks are the means around their 10% and 90% points. Its count includes its share of the bonds, so a formally empty shell has one too.", "What a shell has below the lowest energy that is counted, as in the 2s bands of N, O and F, is left out, so its count can be short.", "Energies are from the valence-band top, and states are counted down to −12 eV. A shell may have gaps between its marks, so its centre is a mean and needn't be a level. Weight in a distant band can pull a mark far out, and the centre too.", "The shares of the highest filled and the lowest empty state are means over any states that are degenerate with them. Those within 0.3 eV can differ, since a flatter band nearby can outweigh that state.", "The rest of the states lies in shells that aren't named, such as most elements' outer s, or in no orbital, as between the atoms.", "The remaining notes are on the crystal's structure and ground state.", "In a crystal of molecules, the gap in r²SCAN+rVV10 was typically 35 to 45% narrower than by G₀W₀ in our tests."], "structure": {"cell": {"a": 6.62, "b": 9.667, "c": 10.916, "beta": 119.33}, "sites": [["P", "4e", 0.0183, 0.2099, 0.0178], ["P", "4e", 0.2121, 0.6052, 0.8827], ["P", "4e", 0.3551, 0.6026, 0.1783], ["P", "4e", 0.4663, 0.6601, 0.5521], ["O", "4e", 0.0141, 0.1818, 0.6383], ["O", "4e", 0.107, 0.6848, 0.1188], ["O", "4e", 0.1797, 0.5193, 0.7652], ["O", "4e", 0.2022, 0.6125, 0.5088], ["O", "4e", 0.3008, 0.5249, 0.0273], ["O", "4e", 0.3975, 0.7253, 0.9209], ["O", "4e", 0.4816, 0.2298, 0.3216]], "relaxed_in": "r²SCAN+rVV10", "starting_structure": "a measured one from the Crystallography Open Database"}, "values": {"filled_shells": {"P 3p": {"electrons_per_atom": 1.6, "centre_eV": -4.7, "lower_mark_eV": -9.4, "upper_mark_eV": -0.5}, "O 2p": {"electrons_per_atom": 5.0, "centre_eV": -4.62, "lower_mark_eV": -9.8, "upper_mark_eV": -2.0}}, "shares_within_0.3_eV_of_the_valence_band_top_percent": {"P 3p": 44, "O 2p": 24, "the rest": 32}, "shares_within_0.3_eV_of_the_conduction_band_bottom_percent": {"P 3p": 72, "O 2p": 4, "the rest": 25}, "shares_of_the_highest_filled_state_percent": {"P 3p": 43, "O 2p": 24, "the rest": 33}, "shares_of_the_lowest_empty_state_percent": {"P 3p": 73, "O 2p": 3, "the rest": 24}}, "ground_state": {"method": "r²SCAN+rVV10", "program": "our DFT code", "energy_above_hull_meV_per_atom": 120, "magnetic_order": "none"}, "notes_on_the_results": {"notes": ["The remaining notes are on the crystal's structure and ground state.", "Its volume ends 8% smaller than in the measured structure from which it began. The calculation leaves out thermal and zero-point expansion."]}, "run_times": {"this_property": ["Our DFT code, r²SCAN+rVV10 single point with density of states (44 atoms, 36 k-points, 324-point k-mesh for the density of states): 2.4 min on 16 vCPUs (Intel Xeon)."]}}